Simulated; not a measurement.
{"formula": "Rb3NbF6", "space_group": "P-1", "property": "band gap", "method": {"name": "HSE06, without phonons or spin–orbit coupling", "program": "dft", "known_error": "In our one test on a magnet of a 4d or 5d metal HSE06's gap was about 2 eV wider than the measured one, and in 44 magnetic insulators of 3d metals it missed by 0.7 eV on average."}, "notes": ["Coordinates of k are in the reciprocal axes of the conventional cell.", "The remaining notes are on the crystal's structure and ground state.", "r²SCAN can choose the wrong magnetic order, or give one to a crystal that really has none."], "caution": "The crystal's structure or ground state is in some doubt; see the notes after the results.", "values": {"band_gap_eV": 2.4, "gap_type": "direct", "valence_top_at": "zone-boundary point k = (0.5, 0.5, 0)", "conduction_bottom_at": "zone-boundary point k = (0.5, 0.5, 0)", "least_direct_gap_eV": 2.4}, "structure": {"cell": {"a": 6.297, "b": 6.519, "c": 6.608, "alpha": 62.46, "beta": 61.92, "gamma": 59.59}, "sites": [["Rb", "1a", 0, 0, 0], ["Rb", "2i", 0.244, 0.2494, 0.2706], ["Nb", "1h", 0.5, 0.5, 0.5], ["F", "2i", 0.2158, 0.7947, 0.3509], ["F", "2i", 0.31, 0.6057, 0.8104], ["F", "2i", 0.332, 0.2264, 0.663]], "relaxed_in": "r²SCAN", "starting_structure": "a calculated one from the Alexandria database"}, "ground_state": {"method": "r²SCAN", "program": "dft", "energy_above_hull_meV_per_atom": 47, "band_gap_eV": 0.91, "magnetic_order": "ferromagnetic", "kind_of_order_is_decided_in_this_method": false}, "notes_on_the_results": {"notes": ["Both edges belong to the majority spin.", "The conduction bands are as low at Γ, to within 0.01 eV.", "The remaining notes are on the crystal's structure and ground state.", "The magnetic order is undecided, since the lowest states are too close to rank with confidence."]}, "run_times": {"this_property": ["HSE06 single point with band energies (10 atoms, 48 k-points, bands at 5 k-points, spin-polarised): 42 s on 16 vCPUs (Intel Xeon)."]}}